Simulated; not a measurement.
{"formula": "Rb5GaCl6", "space_group": "C2/m", "property": "spin–orbit splittings at the band edges", "method": {"name": "r²SCAN with spin–orbit coupling", "program": "dft", "known_error": "In our tests on 11 semiconductors with no atom heavier than tellurium, r²SCAN's split-off energies were typically 5% under the measured ones (in Carrier and Wei, arXiv:cond-mat/0403409), while its gaps are usually too narrow, and its spin splittings have had only one test against measurement (Sakano et al., arXiv:1205.3005)."}, "notes": ["The bands, and so the gap, were made self-consistent with spin–orbit coupling, with no atom moved.", "The crystal has an inversion, which with time reversal keeps every level twofold, so no band's spins are split.", "Coordinates of k are in the reciprocal axes of the conventional cell.", "The remaining notes are on the crystal's structure and ground state.", "The gap of a halide in r²SCAN+rVV10 is typically 25 to 35% too narrow, by our tests."], "structure": {"cell": {"a": 7.908, "b": 13.697, "c": 7.904, "beta": 109.5}, "sites": [["Rb", "2a", 0, 0, 0], ["Rb", "4g", 0, 0.3316, 0], ["Rb", "4h", 0, 0.1663, 0.5], ["Ga", "2d", 0, 0.5, 0.5], ["Cl", "4i", 0.2613, 0, 0.7427], ["Cl", "8j", 0.241, 0.3397, 0.7424]], "relaxed_in": "r²SCAN+rVV10", "starting_structure": "a calculated one from the Alexandria database"}, "values": {"r²SCAN_gap_without_the_coupling_eV": 4.65, "r²SCAN_gap_with_the_coupling_eV": 4.64, "valence_top_at": "zone-boundary point k = (0, 0, 0.5)", "conduction_bottom_at": "zone-boundary point k = (0, 0, 0.5)", "valence_spin_splitting_meV": 0, "valence_spin_splitting_coefficient_α_eV_Å": 0, "conduction_spin_splitting_meV": 0, "conduction_spin_splitting_coefficient_α_eV_Å": 0}, "ground_state": {"method": "r²SCAN+rVV10", "program": "dft", "energy_above_hull_meV_per_atom": 73, "magnetic_order": "none"}, "notes_on_the_results": {"notes": ["Without the coupling, neither edge is a threefold level that lies clear of the other bands, so no split-off energy is given."]}, "run_times": {"this_property": ["r²SCAN single point, 2 runs (12 atoms): 9 s (3×3×3 k-mesh) and 18 s (96 k-points) on 4 vCPUs (Intel Xeon).", "r²SCAN single point with band energies, 2 runs (12 atoms, 3×3×3 k-mesh): 7 s (bands at 39 k-points) and 18 s (bands at 81 k-points) on 16 vCPUs (Intel Xeon).", "r²SCAN+SOC single point with band energies (12 atoms, 3×3×3 k-mesh, with a search for the band edges over many further k-points): 14 s on 16 vCPUs (Intel Xeon).", "Together these used 12 vCPU-minutes."]}}